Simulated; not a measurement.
{"series": "Ions by the loss of C4H6 from M(C4H6)(CO)3, in the gas", "what_changes": "the central atom, M", "about": "These values are gathered from the members' own records, and the series may have further members that aren't given here. A pair of members is compared in the methods that have both. The methods disagree on it if two put it in opposite orders, each by more than any stated margin, and it's otherwise too close to tell if one is within that margin. Signs are counted likewise. A percentage is null where the mean size is within the margin. Agreement between methods doesn't show that they're right.", "quantities": [{"quantity": "the threshold at 0 K of dissociative ionisation, in eV", "methods_and_checks": ["A threshold is the least energy that an electron has to bring for the parts at rest, with no barrier or resonance calculated, and a negative one means that the step gives out energy. Single points in PySCF, in a triple-zeta basis with diffuse functions (quadruple zeta for CCSD(T)), on ωB97X-D3(BJ) structures, with a shared spin–orbit shift and, unless the value is vertical, zero-point energy. A member may never have been made. Each ion has the lowest form that any start reached. Other isomers weren't searched for, and may lie lower. The check that follows covers only the members that are marked as within it. On 16 measured thresholds of dissociative ionisation (of halomethanes, three hydrides and three carbonyls), ωB97M-V is off by a mean of 0.25 eV (2.1%), which passes the limit of 3% that was set beforehand, as do its trends."], "members": [{"member": "e⁻ + Mo(C4H6)(CO)3 → Mo(CO)3⁺ + 1,3-C4H6 + 2 e⁻", "note": "ωB97M-V lies 0.36 eV outside the other functionals' range for this value, so the main value is unsure. In smaller compounds of transition metals where it did so, CCSD(T) usually lay towards the others.", "ωB97M-V": 10.05, "PBE0-D3(BJ)": 10.4, "r²SCAN-D4": 10.54, "B2GP-PLYP-D3(BJ)": 10.71}, {"member": "e⁻ + Fe(C4H6)(CO)3 → Fe(CO)3⁺ + 1,3-C4H6 + 2 e⁻", "note": "ωB97M-V lies 0.39 eV outside the other functionals' range for this value, so the main value is unsure. In smaller compounds of transition metals where it did so, CCSD(T) usually lay towards the others.", "ωB97M-V": 8.95, "PBE0-D3(BJ)": 9.34, "r²SCAN-D4": 10.5, "B2GP-PLYP-D3(BJ)": 10.89}, {"member": "e⁻ + Ru(C4H6)(CO)3 → Ru(CO)3⁺ + 1,3-C4H6 + 2 e⁻", "ωB97M-V": 9.93, "PBE0-D3(BJ)": 10.22, "r²SCAN-D4": 10.44, "B2GP-PLYP-D3(BJ)": 10.69}], "agreement": {"margin": 0.05, "all methods": {"on_each_member's_sign": {"agree": 3, "disagree": 0}, "on_each_pair's_order": {"agree": 0, "disagree": 2, "too_close_to_tell": 1}}, "PBE0-D3(BJ) against ωB97M-V": {"on_each_member's_sign": {"agree": 3, "disagree": 0}, "on_each_pair's_order": {"agree": 3, "disagree": 0}, "mean_difference": 0.343, "mean_absolute_difference_as_percent_of_the_mean_size": 3.6, "mean_absolute_difference_in_changes_between_members_as_percent_of_their_mean_size": 9.1}, "r²SCAN-D4 against ωB97M-V": {"on_each_member's_sign": {"agree": 3, "disagree": 0}, "on_each_pair's_order": {"agree": 1, "disagree": 1, "too_close_to_tell": 1}, "mean_difference": 0.85, "mean_absolute_difference_as_percent_of_the_mean_size": 8.8, "mean_absolute_difference_in_changes_between_members_as_percent_of_their_mean_size": 96.4}, "B2GP-PLYP-D3(BJ) against ωB97M-V": {"on_each_member's_sign": {"agree": 3, "disagree": 0}, "on_each_pair's_order": {"agree": 0, "disagree": 2, "too_close_to_tell": 1}, "mean_difference": 1.12, "mean_absolute_difference_as_percent_of_the_mean_size": 11.6, "mean_absolute_difference_in_changes_between_members_as_percent_of_their_mean_size": 116.4}}}, {"quantity": "the threshold at 0 K of dissociative attachment, with the electron on what remains, in eV", "methods_and_checks": ["A threshold is the least energy that an electron has to bring for the parts at rest, with no barrier or resonance calculated, and a negative one means that the step gives out energy. Single points in PySCF, in a triple-zeta basis with diffuse functions (quadruple zeta for CCSD(T)), on ωB97X-D3(BJ) structures, with a shared spin–orbit shift and, unless the value is vertical, zero-point energy. A member may never have been made. Each ion has the lowest form that any start reached. Other isomers weren't searched for, and may lie lower. Thresholds of attachment aren't checked against measurements."], "members": [{"member": "e⁻ + Mo(C4H6)(CO)3 → Mo(CO)3⁻ + 1,3-C4H6", "ωB97M-V": 1.26, "PBE0-D3(BJ)": 1.05, "r²SCAN-D4": 0.98, "B2GP-PLYP-D3(BJ)": 1.12}, {"member": "e⁻ + Fe(C4H6)(CO)3 → Fe(CO)3⁻ + 1,3-C4H6", "note": "The methods disagree on the spin of Fe(CO)3⁻: the quartet is lower in B2GP-PLYP-D3(BJ), by up to 0.21 eV. The relaxed Fe(CO)3⁻ is taken as the doublet in every method. The double hybrid lies 1.13 eV outside the other functionals' range for this value. Either side may be wrong, as where one determinant describes a species badly. Its own record has more doubts.", "ωB97M-V": 0.97, "PBE0-D3(BJ)": 0.71, "r²SCAN-D4": 0.74, "B2GP-PLYP-D3(BJ)": 2.1}, {"member": "e⁻ + Ru(C4H6)(CO)3 → Ru(CO)3⁻ + 1,3-C4H6", "ωB97M-V": 1.19, "PBE0-D3(BJ)": 0.94, "r²SCAN-D4": 0.75, "B2GP-PLYP-D3(BJ)": 0.91}], "agreement": {"margin": 0.05, "all methods": {"on_each_member's_sign": {"agree": 3, "disagree": 0}, "on_each_pair's_order": {"agree": 1, "disagree": 2}}, "PBE0-D3(BJ) against ωB97M-V": {"on_each_member's_sign": {"agree": 3, "disagree": 0}, "on_each_pair's_order": {"agree": 3, "disagree": 0}, "mean_difference": -0.24, "mean_absolute_difference_as_percent_of_the_mean_size": 21.1, "mean_absolute_difference_in_changes_between_members_as_percent_of_their_mean_size": 17.2}, "r²SCAN-D4 against ωB97M-V": {"on_each_member's_sign": {"agree": 3, "disagree": 0}, "on_each_pair's_order": {"agree": 2, "disagree": 0, "too_close_to_tell": 1}, "mean_difference": -0.317, "mean_absolute_difference_as_percent_of_the_mean_size": 27.8, "mean_absolute_difference_in_changes_between_members_as_percent_of_their_mean_size": 72.4}, "B2GP-PLYP-D3(BJ) against ωB97M-V": {"on_each_member's_sign": {"agree": 3, "disagree": 0}, "on_each_pair's_order": {"agree": 1, "disagree": 2}, "mean_difference": 0.237, "mean_absolute_difference_as_percent_of_the_mean_size": 45.3, "mean_absolute_difference_in_changes_between_members_as_percent_of_their_mean_size": 486.2}}}]}